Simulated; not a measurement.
{"formula": "CaLaCuSe3", "space_group": "Pnma", "property": "relaxed structure and formation energy", "method": {"name": "r²SCAN+rVV10", "program": "dft"}, "notes": ["The hull is built from a list of measured and predicted phases of these elements, in the same method. Most of those were relaxed by a learned potential and then loosely by DFT, which in a few left the potential's cell as it was.", "In our tests the cohesive energies of 22 transition metals missed by 0.4 eV per atom on average, and a compound carries its elements' errors in proportion.", "A label such as Se1 counts that element's sites, in the structure's order.", "Our list of phases has no other structure of this formula, so none was compared.", "r²SCAN+rVV10 puts Cu's and Ag's filled d levels too high, so such a compound's gap is typically 0.6 to 1.1 eV too narrow, and can close."], "caution": "Some of these results are doubtful; see the notes after them.", "structure": {"cell": {"a": 11.527, "b": 4.146, "c": 11.892}, "sites": [["Ca", "4c", 0.1833, 0.25, -0.0045], ["La", "4c", 0.516, 0.25, 0.1855], ["Cu", "4c", 0.2571, 0.25, 0.7145], ["Se", "4c", 0.1185, 0.25, 0.5585], ["Se", "4c", 0.283, 0.25, 0.3146], ["Se", "4c", 0.4476, 0.25, 0.6303]], "relaxed_in": "r²SCAN+rVV10", "before_relaxation": {"source": "a calculated one from the Open Quantum Materials Database", "space_group": "Pnma", "cell": {"a": 11.173, "b": 4.113, "c": 13.126}, "sites": [["Ca", "4c", 0.2148, 0.25, 0.0014], ["La", "4c", 0.485, 0.25, 0.2347], ["Cu", "4c", 0.2644, 0.25, 0.7221], ["Se", "4c", 0.1069, 0.25, 0.5925], ["Se", "4c", 0.2428, 0.25, 0.3345], ["Se", "4c", 0.4418, 0.25, 0.6092]]}}, "values": {"formation_energy_eV_per_atom": -1.782, "energy_above_hull_meV_per_atom": 29, "cohesive_energy_eV_per_atom": 4.9, "band_gap_eV": 1.17, "gap_is_direct": true, "least_direct_gap_eV": 1.17, "density_g_per_cm3": 5.6, "volume_Å3_per_atom": 23.68, "magnetic_order": "none", "dimensions_of_bonding": 3, "is_polar": false, "nearest_neighbours_Å": {"Cu–Se": 2.41, "La–Se": 3.0, "Ca–Se": 3.01}, "neighbours": {"Ca": "7 Se at 3.01 to 3.17 Å", "La": "7 Se at 3.00 to 3.13 Å", "Cu": "4 Se (1 at 2.41, 2 at 2.43 and 1 at 2.45 Å) [CuSe₄ tetrahedron, angles 104 to 117°]", "Se1": "1 Cu at 2.45 Å, 3 La (2 at 3.00 and 1 at 3.13 Å) and 2 Ca at 3.17 Å", "Se2": "2 Cu at 2.43 Å (117° apart), 2 Ca at 3.01 Å and 2 La at 3.08 and 3.09 Å", "Se3": "1 Cu at 2.41 Å, 3 Ca (2 at 3.02 and 1 at 3.10 Å) and 2 La at 3.05 Å"}, "shortest_distances_of_other_pairs_Å": {"Ca–Cu": 3.4, "La–Cu": 3.54}, "lowest_mixture_of_other_formulas": [{"formula": "LaCuSe2", "space_group": "P2_1/c", "share_of_atoms": 0.667, "formation_energy_eV_per_atom": -1.548, "structure_is_from": "the Materials Project"}, {"formula": "CaSe", "space_group": "Fm-3m", "share_of_atoms": 0.333, "formation_energy_eV_per_atom": -2.337, "structure_is_from": "the Materials Project"}], "energy_above_that_mixture_meV_per_atom": 29}, "notes_on_the_results": {"notes": ["DFT reaches this structure both by itself and after a learned potential has taken the relaxation's first steps. No distortion of lower symmetry was looked for, except any that an order of spins or orbitals brings, so the crystal may be unstable against one.", "The crystal's relaxation moved far from the starting structure.", "Through its 7 Se, Ca shares faces with 2 Ca, edges with 2 Ca, 6 La and 3 Cu, and corners with 4 La and 3 Cu. Through its 7 Se, La shares edges with 6 Ca, 4 La and 4 Cu, and corners with 4 Ca, 2 La and 1 Cu. Through its 4 Se, Cu shares edges with 3 Ca and 4 La, and corners with 3 Ca, 1 La and 2 Cu (Cu–Se–Cu 117°).", "The formation energy is relative to fcc Ca, double hcp La, fcc Cu and trigonal Se.", "No moments survive from a start with parallel spins.", "The band gap is direct, at Γ."], "on_the_method": {"known_error": "On compounds with a large volume per atom in our tests, it missed measured formation enthalpies by 0.06 eV per atom and volumes by 1.7% on average. Its competing phases and elements may have used any of our builds. Put on one zero, their energies agreed within 0.13 meV per atom in nine of ten, but about one magnetic run in fifty ended in another state."}}, "run_times": {"relaxation_and_ground_state": ["The learned potential PET-MAD, first guess at the structure, which DFT may not use (24 atoms): 20 s on 4 vCPUs (AMD EPYC).", "r²SCAN+rVV10 single point, 3 runs (24 atoms): from 21 s (20 k-points, spin-polarised) to 40 s (84 k-points) on 16 vCPUs (Intel Xeon), summing to 90 s.", "r²SCAN+rVV10 relaxation, 3 runs (24 atoms): from 11 s (12 k-points, 2 steps) to 22 s (12 k-points, 9 steps) on 16 vCPUs (Intel Xeon), summing to 55 s.", "r²SCAN+rVV10 single point with band energies (24 atoms, 20 k-points, bands at 54 k-points): 33 s on 16 vCPUs (Intel Xeon).", "r²SCAN+rVV10 single point with band energies (24 atoms, 20 k-points, bands at 4 k-points): 41 s on 4 vCPUs (Intel Xeon).", "Together these used 52 vCPU-minutes."]}}